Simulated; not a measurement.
{"formula": "Zn3BeO4", "space_group": "Pmn2_1", "property": "point defect", "of": {"defect": "F on O's site", "site": ["O", "2a", 0, 0.1199, 0.6066]}, "method": {"name": "r²SCAN supercell at one k-point, searched from several starting structures in PBEsol, corrected for its size, and set against HSE06's band edges", "program": "VASP 6.6.1, with our DFT code for the band edges and the permittivity, and pydefect 0.10.1 for the correction"}, "notes": ["The remaining notes are on the crystal's structure and ground state.", "The gap of an oxide of Zn, Cd, In or tetravalent Sn in r²SCAN is often half the real one."], "caution": "Some of these results are doubtful; see the notes after them.", "structure": {"cell": {"a": 6.163, "b": 5.35, "c": 5.011}, "sites": [["Zn", "2a", 0, 0.1536, 0], ["Zn", "4b", 0.2476, 0.3283, 0.4979], ["Be", "2a", 0, 0.8273, 0.4966], ["O", "2a", 0, 0.1199, 0.6066], ["O", "2a", 0, 0.8229, 0.1689], ["O", "4b", 0.2231, 0.6817, 0.6047]], "relaxed_in": "r²SCAN", "starting_structure": "a calculated one from the Alexandria database"}, "values": {"host_band_gap_eV": 3.48, "stable_charges": [1, 0], "transition_levels": [{"charges": "+1/0", "above_valence_band_eV": 3.43, "below_conduction_band_eV": 0.06, "kind": "shallow donor"}], "formation_energy_with_fermi_level_at_valence_band_top_eV": {"+1": -2.25, "0": 1.18}, "formation_energy_with_fermi_level_in_mid_gap_eV": -0.51, "growth_for_these_energies": {"favours_the_defect": "most", "chemical_potentials_from_elements_at_0_K_eV": {"F": -3.91, "O": -3.27}, "in_equilibrium_with": ["the phases into which the crystal would decompose, in its place", "elemental Zn", "solid BeO from the Materials Project", "solid ZnO from the Materials Project", "solid BeF₂ from the Materials Project"]}}, "ground_state": {"method": "r²SCAN", "program": "our DFT code", "energy_above_hull_meV_per_atom": 23, "magnetic_order": "none"}, "notes_on_the_results": {"notes": ["Charges from +1 to −1 were calculated, in a supercell of 64 atoms whose images lie 9.6 Å apart. There, at one mean-value k-point, away from Γ, VASP relaxed 13 defect structures with PBEsol, and then, with r²SCAN, the best at each charge that the defect held. A relaxation stops, often at its first step in the second functional, once it is predicted to gain under 4 meV more in the first or 8 meV in the second, and that gain is counted. One that runs out of steps may have up to 50 meV left. The size correction (after Kumagai and Oba) uses a static permittivity of 8.3 to 9.0 by axis. Of three sites it is on the one that is lowest at a charge of +1, by 0.00 and 0.01 eV in PBEsol. Its other charges were started only there, and on another site its levels may differ.", "Aligned by the mean electrostatic potential, HSE06's valence-band top lies 0.93 eV below r²SCAN's, and its conduction-band bottom 0.34 eV above r²SCAN's, whose gap is 2.22 eV with the supercell's settings. Unless it is said below, a deep level stays put while those edges move, so its depth changes by that edge's shift.", "The level (+1/0) is shallow: no deeper state of its electron was found by a search that began in PBEsol, and a hydrogen-like model with a calculated band mass of 0.3 free-electron masses binds it by roughly 0.055 eV.", "At a charge of +1, it has 1 Be at 1.77 Å and 3 Zn at 2.16 to 2.22 Å, where O had 1 Be at 1.66 Å and 3 Zn at 1.97 Å.", "These energies put the crystal 23 meV per atom above its competing phases of other formulas, which is within the functional's error, so it is taken as level with them, which narrows the chemical potentials' range or fixes them.", "At a charge of −1 the extra electrons spread widely from each of the search's usual starting structures that settled in PBEsol, whose conduction band lies too low. So four distorted starting structures were relaxed again at a k-point where that band lies 0.91 eV higher. The lowest structure that kept those electrons localised was relaxed in r²SCAN at the usual k-point, and kept them there too.", "With the Fermi level at the valence-band top, the formation energy is 5.60 eV at a charge of −1. By these runs that charge is never stable, and in a larger cell the defect may not keep it.", "F₂ and O₂ are taken as no richer than at 1000 K and 1 bar, and all else is at 0 K. With the Fermi level less than 2.25 eV above the valence-band top its energy is below zero, so it would form until it had pushed the Fermi level back.", "Only the nearest neighbours are listed, so longer bonds may be left out. HSE06 often makes so wide a gap too narrow, by a few tenths of an eV or, in the widest, by over 2 eV, so levels may lie further from one edge or both than is given, and one just inside the true gap may be missed. The edges' error also passes into the formation energies of charged states, and of those with a shallow or localised carrier.", "The remaining notes are on the crystal's structure and ground state.", "Learned potentials relaxed some other structures of this formula and put them higher, and DFT didn't calculate them, so one may still be lower."], "on_the_method": {"known_error": "Twenty donors' levels were 0.15 eV from measured ones on average, but the seven deeper than 0.1 eV were 0.4 off and the worst 1.4; formation energies were 0.5 eV off for Schottky and Frenkel pairs, nearly all in halides, and a like calculation of neutral oxygen vacancies was 0.8 eV off."}}, "run_times": {"this_property": ["Our DFT code, r²SCAN single point (16 atoms, 72 k-points): 12 s on 4 vCPUs (AMD EPYC).", "Our DFT code, HSE06 single point (16 atoms, 64 k-points): 37 s on 16 vCPUs (AMD EPYC).", "Our DFT code, r²SCAN single point with band energies (16 atoms, 108 k-points, bands at 4 k-points): 17 s on 4 vCPUs (AMD EPYC).", "Our DFT code, r²SCAN DFPT Γ-point phonons, permittivity and Born charges with their ground state (16 atoms, 96 k-points, further k-points of its own for the field's response): 62 s on 16 vCPUs (AMD EPYC).", "pydefect, finite-size charge corrections, 13 runs: 2 to 3 s each on 4 vCPUs (AMD EPYC), summing to 35 s.", "Its runs, timed or not, include those on the perfect crystal, and any on an element, but not those behind its hull of competing phases."]}}